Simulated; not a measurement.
{"formula": "Na2CeSb2S6", "space_group": "C2/m", "property": "relaxed structure and formation energy", "method": {"name": "r²SCAN+rVV10", "program": "dft", "known_error": "On compounds with a large volume per atom in our tests, it missed measured formation enthalpies by 0.06 eV per atom and volumes by 1.7% on average. Its competing phases and elements may have used any of our builds. Put on one zero, their energies agreed within 0.13 meV per atom in nine of ten, but about one magnetic run in fifty ended in another state."}, "notes": ["A learned potential took the relaxation's first steps, and DFT finished it. No distortion of lower symmetry was looked for, except any that an order of spins or orbitals brings, so the crystal may be unstable against one.", "The values with spin–orbit coupling rest on a further run, with no atom moved. All the others leave it out.", "The hull is built from a list of measured and predicted phases of these elements, in the same method. Most of those were relaxed by a learned potential and then loosely by DFT, which in a few left the potential's cell as it was.", "A label such as S1 counts that element's sites, in the structure's order.", "The formation energy is relative to bcc Na, fcc Ce, rhombohedral Sb and orthorhombic S₈.", "Our list of phases has no other structure of this formula, so none was compared.", "r²SCAN leaves the 4f electron of trivalent Ce at the Fermi level, which can make an insulator a metal. A partly filled 4f shell has several states in r²SCAN, and a calculation can end in one that is up to 0.1 eV per atom above the lowest.", "Without spin–orbit coupling, a narrow gap in r²SCAN+rVV10 of a compound of Sb, Te, Hg or Tl can be too wide as well as too narrow."], "caution": "Some of these results are doubtful; see the notes after them.", "values": {"formation_energy_eV_per_atom": -1.09, "energy_above_hull_meV_per_atom": 65, "cohesive_energy_eV_per_atom": 3.88, "band_gap_eV": 0.65, "gap_is_direct": true, "least_direct_gap_eV": 0.65, "density_g_per_cm3": 3.8, "volume_Å3_per_atom": 24.71, "magnetic_order": "none", "formation_energy_with_spin_orbit_eV_per_atom": -1.085, "band_gap_with_spin_orbit_eV": 0.55, "least_direct_gap_with_spin_orbit_eV": 0.55, "dimensions_of_bonding": 3, "is_polar": false, "nearest_neighbours_Å": {"Sb–S": 2.68, "Ce–S": 2.69, "Na–S": 2.88}, "neighbours": {"Na": "6 S (2 at 2.88, 2 at 2.89 and 2 at 2.93 Å) [NaS₆ octahedron, angles 85 to 96°]", "Ce": "6 S (2 at 2.69 and 4 at 2.76 Å) [CeS₆ octahedron, angles 85 to 95°]", "Sb": "6 S (2 at 2.68, 2 at 2.76 and 2 at 2.80 Å) [SbS₆ octahedron, angles 86 to 95°]", "S1": "1 Ce at 2.69 Å, 2 Sb at 2.80 Å and 2 Na at 2.89 Å", "S2": "2 Sb at 2.68 and 2.76 Å, 1 Ce at 2.76 Å and 2 Na at 2.88 and 2.93 Å"}, "shortest_distances_of_other_pairs_Å": {"Sb–Sb": 3.96, "Ce–Sb": 3.97, "Na–Na": 3.97, "Na–Sb": 3.99}, "lowest_mixture_of_other_formulas": [{"formula": "NaSbS2", "space_group": "C2/c", "share_of_atoms": 0.727, "formation_energy_eV_per_atom": -0.813, "structure_is_from": "the Materials Project"}, {"formula": "CeS2", "space_group": "P2_1/c", "share_of_atoms": 0.273, "formation_energy_eV_per_atom": -2.07, "structure_is_from": "the Materials Project"}], "energy_above_that_mixture_meV_per_atom": 65}, "structure": {"cell": {"a": 6.912, "b": 11.99, "c": 6.978, "beta": 109.97}, "sites": [["Na", "4g", 0, 0.1684, 0], ["Ce", "2c", 0, 0, 0.5], ["Sb", "4h", 0, 0.3308, 0.5], ["S", "4i", 0.2452, 0, 0.2719], ["S", "8j", 0.2408, 0.17, 0.7259]], "relaxed_in": "r²SCAN+rVV10", "before_relaxation": {"source": "a calculated one from the Alexandria database", "space_group": "C2/m", "cell": {"a": 6.977, "b": 12.076, "c": 7.166, "beta": 109.96}, "sites": [["Na", "4g", 0, 0.1682, 0], ["Ce", "2c", 0, 0, 0.5], ["Sb", "4h", 0, 0.3305, 0.5], ["S", "4i", 0.2439, 0, 0.278], ["S", "8j", 0.2394, 0.1702, 0.7202]]}}, "notes_on_the_results": {"notes": ["With a gap as narrow as this crystal's, r²SCAN+rVV10 can put the wrong valley lowest, as it does in Ge.", "Through its 6 S, Na shares edges with 3 Na, 2 Ce and 4 Sb, and corners with 2 Ce and 4 Sb. Through its 6 S, Ce shares edges with 4 Na and 6 Sb, and corners with 4 Na. Through its 6 S, Sb shares edges with 4 Na, 3 Ce and 3 Sb, and corners with 4 Na.", "No moments survive from a start with parallel spins.", "The band gap is direct, at the zone-boundary point k = (0.5, 0.5, 0). The conduction bands are as low at the zone-boundary point k = (0, 0, 0.5), to within 0.01 eV. Here k is in the reciprocal axes of the conventional cell.", "Its Ce comes out tetravalent, with no moment, which is doubtful in a compound without N, O, F or Cl: in our tests Ce was trivalent in all 30 such compounds that had a gap and a measured structure, though most of their formulas ask for that. So the real crystal, if it exists, may have moments on Ce, and then a narrower gap or none, whatever the method's usual error."]}, "run_times": {"relaxation_and_ground_state": ["The learned potential PET-MAD, first guess at the structure, which DFT may not use (11 atoms): 13 s on 4 vCPUs (Intel Xeon).", "r²SCAN+rVV10 single point, 2 runs (11 atoms): 14 s (60 k-points) and 18 s (32 k-points, spin-polarised) on 4 vCPUs (Intel Xeon).", "r²SCAN+rVV10 single point, 2 runs (11 atoms): 7 s (192 k-points) and 11 s (160 k-points) on 16 vCPUs.", "r²SCAN+rVV10 relaxation (11 atoms, 84 k-points, 7 steps): 15 s on 16 vCPUs (Intel Xeon).", "r²SCAN+rVV10 single point with band energies, 2 runs (11 atoms, 100 k-points): 8 s (bands at 20 k-points) and 12 s (bands at 150 k-points) on 16 vCPUs (Intel Xeon).", "r²SCAN+rVV10+SOC single point with band energies (11 atoms, 60 k-points, bands at 10 k-points): 15 s on 16 vCPUs (Intel Xeon).", "Together these used 21 vCPU-minutes."]}}